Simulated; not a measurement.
{"formula": "Mn3CrS6", "space_group": "R-3", "property": "magnetic moments under pressure", "method": {"name": "r²SCAN, from cells of slightly less and more volume with the shape and atoms relaxed, at 0 K", "program": "dft", "known_error": "In our tests of r²SCAN on three strongly magnetic metals, the net moment's fall with pressure was within 12% of the measured one in two of them, but three times too small in YFe₂, and in 29 crystals whose d ln m/d ln V was 1 or more, another meta-GGA found no magnetic order in half, and typically differed by a factor of two in the rest."}, "notes": ["r²SCAN can give V, Cr or Mn moments that are too large, or that the real metal lacks, and may then make it far too soft. In one test, on ten metals in which a third or more of the atoms were of those elements and had at least 1 μB, three bulk moduli were 24 to 43% below the measured ones, and the rest within 18%.", "The remaining notes are on the crystal's structure and ground state.", "Without a U, r²SCAN can turn an insulating sulfide or selenide with moments into a metal, as r²SCAN did GaV₄S₈ in our tests, though most such metals had no gap in HSE06 either.", "r²SCAN can give a metal moments that are too large, or that the real one lacks, and can choose the wrong order."], "caution": "The crystal's structure or ground state is in some doubt; see the notes after the results.", "values": {"log_moment_slope_with_log_volume": 0.36, "hydrostatic_bulk_modulus_GPa": 61.3}, "structure": {"cell": {"a": 6.081, "c": 17.095}, "sites": [["Mn", "3a", 0, 0, 0], ["Mn", "6c", 0, 0, 0.323], ["Cr", "3b", 0, 0, 0.5], ["S", "18f", 0.0031, 0.3176, 0.5873]], "relaxed_in": "r²SCAN", "starting_structure": "a calculated one from the Alexandria database"}, "ground_state": {"method": "r²SCAN", "program": "dft", "energy_above_hull_meV_per_atom": 72, "magnetic_order": "ferromagnetic"}, "notes_on_the_results": {"notes": ["With 2% less and more volume (steps of 0.02 in ln V), and the shape and atoms relaxed, in the same magnetic order, the pressure changes by +1.28 and −1.18 GPa, which is a bulk modulus of 61.3 GPa. Each 1% of volume changes a by 0.29% and c by 0.43%.", "The integral of the spin density's size, which is 1.63 μB per atom, changes by −0.68% when squeezed and by +0.75% when stretched, so d ln m/d ln V is 0.36. The net moment doesn't change.", "The remaining notes are on the crystal's structure and ground state.", "The Mn ions lie on a symmetry axis and, by a rough count from the net moment, may have their d level partly filled, and no run started from a Jahn–Teller distortion that alternates from ion to ion. So r²SCAN could have missed a gap that needs such a distortion, or an order of the orbitals or charges."]}, "run_times": {"this_property": ["r²SCAN relaxation in a fixed cell, 5 runs (10 atoms, 448 k-points, spin-polarised): from 18 s (1 step) to 30 s (4 steps) on 16 vCPUs (AMD EPYC), summing to 1.9 min."]}}